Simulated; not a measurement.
{"formula": "BaAuGe", "space_group": "P-6m2", "property": "electric field gradients and quadrupole couplings", "method": {"name": "r²SCAN", "program": "dft", "known_error": "These runs use's own PAW data, which differ from the ground state's."}, "notes": ["The gradients are for atoms at rest. Vzz is the tensor's principal value of largest size. A coupling is the size of eQVzz/h, for the isotope's tabulated quadrupole moment Q (Stone, IAEA, INDC(NDS)-0833, 2021).", "Spin–orbit coupling is left out, which can move the gradients at and beside Au. In our tests it moved some heavy elements' by next to nothing, and Bi's in Bi₂Se₃ by over half."], "caution": "Some of these results are doubtful; see the notes after them.", "values": {"sites": {"Ba": {"Vzz_1e21_V_per_m2": -8.79, "asymmetry": 0.0, "isotope": "137Ba", "quadrupole_coupling_size_MHz": 50.2, "highest_NQR_line_MHz": 25.1}, "Au": {"Vzz_1e21_V_per_m2": 29.7, "asymmetry": 0.0, "Vzz_axis": "along c", "isotope": "197Au", "quadrupole_coupling_size_MHz": 393, "highest_NQR_line_MHz": 196}, "Ge": {"Vzz_1e21_V_per_m2": -6.48, "asymmetry": 0.0, "isotope": "73Ge", "quadrupole_coupling_size_MHz": 30.7, "highest_NQR_line_MHz": 5.12}}}, "structure": {"cell": {"a": 4.47, "c": 4.897}, "sites": [["Ba", "1a", 0, 0, 0], ["Au", "1d", "1/3", "2/3", 0.5], ["Ge", "1f", "2/3", "1/3", 0.5]], "relaxed_in": "r²SCAN", "starting_structure": "a guess, made by putting other elements into a known structure and scaling its cell"}, "ground_state": {"method": "r²SCAN", "program": "dft", "energy_above_hull_meV_per_atom": 37, "magnetic_order": "none"}, "notes_on_the_results": {"notes": ["By Löwdin's projections in the DFT code, Au's d orbitals hold 9.60 electrons, and dxy + dx²−y² − (dxz + dyz)/2 − dz² is −0.08, with z along the axis of Vzz. These counts move charge from anions to cations, so they compare only between sites with like neighbours, and to about 0.03 electron. A positive imbalance makes Vzz more positive, but uneven p orbitals, which aren't counted, often outweigh it.", "The gradient at Au is less sure than the known error says. Those of linear gold(I) were 11 to 38% too small, and those of square-planar gold(III) up to 1.9 mm/s off, most of all where the measured one is near zero.", "At Ba and Ge, a coarser mesh of k-points may change the gradient by up to a quarter, or by 0.04 × 10²¹ V/m² where it is small.", "The remaining notes are on the crystal's structure and ground state.", "The crystal's relaxation moved far from the starting structure."]}, "run_times": {"this_property": ["r²SCAN single point with electric field gradients (3 atoms, 14,375 k-points): 85 s on 4 vCPUs (Intel Xeon).", "r²SCAN single point with electric field gradients on a coarser k-mesh as a check (3 atoms, 5,508 k-points): 71 s on 4 vCPUs (Intel Xeon).", "r²SCAN single point (3 atoms, 3,150 k-points): 30 s on 4 vCPUs (Intel Xeon).", "Together these used 12 vCPU-minutes."]}}